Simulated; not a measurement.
{"formula": "VAs", "space_group": "Cmcm", "property": "surface energy and work function", "of": {"face": "(1 1 0)", "termination": "As, with 2 V at 1.00 Å beneath it as cut"}, "method": {"name": "r²SCAN on a slab", "program": "dft", "known_error": "In our r²SCAN tests on four faces of Fe and Ni, work functions were 0.25 to 1.0 eV too low, and Fe's mean surface energy matched measurement; other magnets' are untested."}, "notes": ["Those differ slightly, which adds to the error of any difference between the runs, and can by itself fail a check.", "The slab was started in the crystal's magnetic order, and no other was tried at the face.", "The surface stress is rough: in our test on one face of a metal, it went from 0.8 to 1.9 N/m with the mesh and the thickness.", "The moments are sizes, for each element's outermost atoms, however deep those lie. Each is within a sphere whose radius is about 0.4 of its atom's shortest bond, so a change in that bond at the face changes the value by that alone.", "The cut breaks 18.4 V–As (2.53 Å) bonds per nm², for the two new faces together.", "The slab is bare and stoichiometric. A learned potential (PET-OMat) chose its cut and starting positions, from which r²SCAN relaxed it. A reconstruction may have been missed, and no other thickness was tried.", "The remaining notes are on the crystal's structure and ground state.", "A non-collinear magnetic order, of which none was calculated, may be lower.", "r²SCAN can give a metal moments that are too large, or that the real one lacks, and can choose the wrong order.", "r²SCAN's large moments on V made several metals' volumes over 5% too large in our tests."], "caution": "The crystal's structure or ground state is in some doubt; see the notes after the results.", "values": {"surface_energy_J_per_m2": 1.45, "work_function_eV": 5.03, "tensile_surface_stress_averaged_over_directions_N_per_m": 0.5, "outer_atoms_move_out_from_slab_middle_A": {"As": -0.01}, "moment_within_spheres_of_topmost_atoms_μB": {"V": 1.65}, "their_moment_within_spheres_in_the_crystal_μB": {"V": 1.56}}, "structure": {"cell": {"a": 3.453, "b": 6.127, "c": 6.186}, "sites": [["V", "4a", 0, 0, 0], ["As", "4c", 0, 0.3328, 0.25]], "relaxed_in": "r²SCAN", "starting_structure": "a calculated one from the Materials Project", "slab": {"atoms": 32, "thickness_A": 12.0, "surface_cell": {"a": 6.19, "b": 7.03, "gamma": 90.0}}}, "ground_state": {"method": "r²SCAN", "program": "dft", "energy_above_hull_meV_per_atom": 0, "magnetic_order": "antiferromagnetic"}, "notes_on_the_results": {"notes": ["The remaining notes are on the crystal's structure and ground state.", "The crystal's relaxation moved far from the starting structure.", "The crystal's relaxation began in space group Pnma with 8 atoms in the primitive cell, and ended within 0.03 Å of the higher symmetry of space group Cmcm."]}, "run_times": {"this_property": ["The learned potential PET-OMat, first guess at the structure, which DFT may not use (8 atoms): 11 s on 4 vCPUs (AMD EPYC).", "The learned potential PET-OMat, screening and relaxations of candidate slabs, 3 runs (at most 96 atoms): from 39 s (1 face) to 4.3 min (13 faces) on 16 vCPUs (AMD EPYC), summing to 6.0 min.", "r²SCAN relaxation in a fixed cell (80 atoms, 18 k-points, spin-polarised, cell with vacuum, 8 steps): 2.7 h on 32 vCPUs (AMD EPYC).", "r²SCAN single point (80 atoms, 32 k-points, spin-polarised, cell with vacuum): 5.8 min on 32 vCPUs (AMD EPYC).", "r²SCAN single point, 5 runs (spin-polarised): from 34 s (8 atoms, 1,584 k-points) to 2.6 min (16 atoms, 768 k-points) on 16 vCPUs (AMD EPYC), summing to 7.4 min.", "r²SCAN relaxation in a fixed cell, 2 runs (spin-polarised, cell with vacuum): 40 s (16 atoms, 66 k-points, 4 steps) and 2.5 min (32 atoms, 36 k-points, 5 steps) on 16 vCPUs (AMD EPYC).", "Together these used 95 vCPU-hours.", "These runs were for 3 cuts of its faces together."]}}